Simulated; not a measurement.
{"formula": "Ba2YNbO6", "space_group": "Fm-3m", "property": "electric field gradients and quadrupole couplings", "method": {"name": "r²SCAN", "program": "dft", "known_error": "In our tests on 74 crystals, 83 quadrupole couplings of various elements lay typically 10% from the measured ones, and within 25% four times in five, though small ones can be far off."}, "notes": ["The gradients are for atoms at rest. Vzz is the tensor's principal value of largest size. A coupling is the size of eQVzz/h, for the isotope's tabulated quadrupole moment Q (Stone, IAEA, INDC(NDS)-0833, 2021).", "The remaining notes are on the crystal's structure and ground state.", "In a wide-gap oxide of Ti, V, Nb, Ta, Mo or W, the gap in r²SCAN is typically 0 to 15% below the measured edge of absorption, by our tests."], "structure": {"cell": {"a": 8.46}, "sites": [["Ba", "8c", 0.25, 0.25, 0.25], ["Y", "4a", 0, 0, 0], ["Nb", "4b", 0.5, 0.5, 0.5], ["O", "24e", 0.2641, 0, 0]], "relaxed_in": "r²SCAN", "starting_structure": "a measured one from the Crystallography Open Database"}, "values": {"sites": {"Ba": {"Vzz_1e21_V_per_m2": 0.0}, "Y": {"Vzz_1e21_V_per_m2": 0.0}, "Nb": {"Vzz_1e21_V_per_m2": 0.0}, "O": {"Vzz_1e21_V_per_m2": -1.18, "asymmetry": 0.0, "Vzz_axis": "along ⟨100⟩ (along its bonds to Nb and Y)", "isotope": "17O", "quadrupole_coupling_size_MHz": 0.732, "highest_NQR_line_MHz": 0.22}}}, "ground_state": {"method": "r²SCAN", "program": "dft", "energy_above_hull_meV_per_atom": 0, "magnetic_order": "none"}, "notes_on_the_results": {"notes": ["By Löwdin's projections, O's p orbital along the axis of Vzz holds 1.66 electrons, and the two across it 1.66 each on average. These counts move charge from anions to cations, so they compare only between sites with like neighbours, and to about 0.03 electron. So small an imbalance says little about the gradient."]}, "run_times": {"this_property": ["r²SCAN single point with electric field gradients (10 atoms, 7×7×7 k-mesh): 4 s on 4 vCPUs (AMD EPYC).", "r²SCAN single point (10 atoms, 7×7×7 k-mesh): 3 s on 4 vCPUs (AMD EPYC).", "Together these used 28 vCPU-seconds."]}}